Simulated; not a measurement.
{"formula": "La3NiGa2", "space_group": "Pnma", "property": "relaxed structure and formation energy", "method": {"name": "r²SCAN", "program": "dft", "known_error": "On alloys and other crystals with few anions or none in our tests, it missed measured formation enthalpies by 0.05 eV per atom and volumes by 1.5% on average. Its competing phases and elements may have used any of our builds. Put on one zero, their energies agreed within 0.13 meV per atom in nine of ten, but about one magnetic run in fifty ended in another state."}, "notes": ["The hull is built from a list of measured and predicted phases of these elements, in the same method. Most of those were relaxed by a learned potential and then loosely by DFT, which in a few left the potential's cell as it was.", "In our tests the cohesive energies of 22 transition metals missed by 0.4 eV per atom on average, and a compound carries its elements' errors in proportion.", "The states at the Fermi level are averaged over about 0.1 eV.", "A label such as La1 counts that element's sites, in the structure's order.", "The formation energy is relative to double hcp La, ferromagnetic fcc Ni and α-Ga.", "Our list of phases has no other structure of this formula, so none was compared."], "values": {"formation_energy_eV_per_atom": -0.539, "energy_above_hull_meV_per_atom": 23, "cohesive_energy_eV_per_atom": 4.23, "band_gap_eV": 0.0, "states_at_fermi_level_per_eV_per_atom": 0.72, "unenhanced_sommerfeld_coefficient_mJ_per_K2_per_mol_of_atoms": 1.7, "density_g_per_cm3": 6.41, "volume_Å3_per_atom": 26.56, "magnetic_order": "none", "dimensions_of_bonding": 3, "is_polar": false, "nearest_neighbours_Å": {"Ni–Ga": 2.59, "La–Ni": 2.92}, "neighbours": {"La1": "1 Ni at 3.08 Å, 5 Ga (2 at 3.10, 2 at 3.28 and 1 at 3.34 Å) and 4 La (2 at 3.93 and 2 at 3.99 Å)", "La2": "2 Ni at 2.92 Å, 5 Ga at 3.06 to 3.69 Å and 5 La (1 at 3.56, 2 at 3.91 and 2 at 3.99 Å)", "La3": "3 Ni (2 at 3.04 and 1 at 3.14 Å), 5 Ga (1 at 3.09, 2 at 3.18 and 2 at 3.23 Å) and 5 La (1 at 3.56, 2 at 3.80 and 2 at 3.91 Å)", "Ni": "3 Ga (1 at 2.59 and 2 at 2.66 Å) and 6 La at 2.92 to 3.14 Å", "Ga1": "1 Ni at 2.59 Å and 8 La at 3.23 to 3.69 Å", "Ga2": "2 Ni at 2.66 Å (110° apart) and 7 La at 3.06 to 3.36 Å"}, "lowest_mixture_of_other_formulas": [{"formula": "La5Ni2Ga3", "space_group": "Cmcm", "share_of_atoms": 0.417, "formation_energy_eV_per_atom": -0.533, "structure_is_by_analogy": true}, {"formula": "La5Ga3", "space_group": "P4/ncc", "share_of_atoms": 0.333, "formation_energy_eV_per_atom": -0.557, "structure_is_from": "the Materials Project"}, {"formula": "LaNiGa", "space_group": "P2_1/c", "share_of_atoms": 0.25, "formation_energy_eV_per_atom": -0.615, "structure_is_from": "the Materials Project"}], "energy_above_that_mixture_meV_per_atom": 23}, "structure": {"cell": {"a": 12.319, "b": 4.345, "c": 11.907}, "sites": [["La", "4c", 0.0468, 0.25, 0.1287], ["La", "4c", 0.234, 0.25, 0.7953], ["La", "4c", 0.3835, 0.25, 0.0514], ["Ni", "4c", 0.1276, 0.25, 0.3736], ["Ga", "4c", 0.3026, 0.25, 0.4936], ["Ga", "4c", 0.4817, 0.25, 0.8125]], "relaxed_in": "r²SCAN", "before_relaxation": {"source": "a calculated one from the Alexandria database", "space_group": "Pnma", "cell": {"a": 12.298, "b": 4.377, "c": 11.832}, "sites": [["La", "4c", 0.0453, 0.25, 0.1262], ["La", "4c", 0.2337, 0.25, 0.795], ["La", "4c", 0.3831, 0.25, 0.0529], ["Ni", "4c", 0.1242, 0.25, 0.3725], ["Ga", "4c", 0.3014, 0.25, 0.4967], ["Ga", "4c", 0.4833, 0.25, 0.8104]]}}, "notes_on_the_results": {"notes": ["DFT reaches this structure both by itself and after a learned potential has taken the relaxation's first steps. No distortion of lower symmetry was looked for, except any that an order of spins or orbitals brings, so the crystal may be unstable against one.", "The relaxed crystal is itself among the listed phases, one from Alexandria.", "No lower state came from starting with parallel or opposed spins."]}, "run_times": {"relaxation_and_ground_state": ["The learned potential PET-OMat, first guess at the structure, which DFT may not use (24 atoms): 10 s on 4 vCPUs (Intel Xeon).", "r²SCAN single point, 3 runs (24 atoms): from 43 s (48 k-points, light settings) to 1.9 min (20 k-points, spin-polarised) on 4 vCPUs (Intel Xeon), summing to 4.2 min.", "r²SCAN single point, 9 runs: from 32 s to 75 s (both of those: 24 atoms, 48 k-points, spin-polarised, light settings) on 16 vCPUs, summing to 7.3 min.", "r²SCAN relaxation, 3 runs (24 atoms): from 27 s (24 k-points, 4 steps) to 2.2 min (72 k-points, 15 steps) on 16 vCPUs (Intel Xeon), summing to 3.2 min.", "r²SCAN single point with band energies (24 atoms, 84 k-points, bands at 74 k-points): 69 s on 16 vCPUs (Intel Xeon).", "Together these used 3.4 vCPU-hours."]}}